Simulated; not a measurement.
{"material": "amorphous ZnZrO₃ on 4H-SiC", "family": "amorphous insulators on GaN and silicon carbide", "design": {"channel": "4H-SiC", "host": "Zr", "guest": "Zn", "share": 0.5, "nitrogen": 0}, "what": "one periodic stack of amorphous ZnZrO₃ and 4H-SiC(0001), with two interfaces", "formula": "Zn21Zr21C120H24O75Si120", "method": "Quenched from the melt with the learned potential PET-MAD, and partly relaxed in r²SCAN with the channel's inner planes held. The barriers use this stack's line-up, HSE06 edges for the channel, and dielectric-dependent PBE0 edges for the vibrating glass. The channel is two mirrored halves, whose backs are capped with hydrogen and face each other across a gap.", "check_against_measurements": {"summary": "Barriers for holes were compared with 18 photoemission values from three groups, mostly of simple oxides on GaN. A change of insulator within one group's values was 0.63 eV off, against 1.03 eV for predicting no change, but among the metal oxides alone it was hardly better than predicting no change. Barriers for electrons failed the same check (1.6 eV off, no better than no change), and oxynitrides, the interface's own dipole and the other properties are unchecked.", "properties": {"barrier for holes": {"bar": "missed, with an error in a change of 0.63 eV, where 0.5 was allowed and predicting no change gives 1.03", "least_change_taken_as_resolved": "0.65 eV"}}, "failed": {"barrier for electrons": "an error in a change of 1.63 eV, against a bar of 0.50 and 1.60 for predicting no change"}}, "known_limit": "Against 12 measured cases on GaN and SiC, ten of this method's conduction edges were within about 0.8 eV, as often high as low. MgO's was about 3 eV too low, and that of an oxide of Al and Ti 1.5 eV too high. So a change in the barrier for electrons between insulators was no better than predicting none.", "caveats": ["By our own rule, a cell is partly crystallised if its cations' strongest Bragg peak is over half a perfect crystal's. Glassy ones have 0.15 to 0.4 of it, and some lie between.", "The hybrid's gaps of these glasses can miss those of real films by about 2 eV either way. Silica's is 9.9 eV against a measured 8.9 (Afanas'ev and Stesmans, 2000), and MgO's barriers on GaN are 2.3 eV for holes and 0.1 for electrons, against a measured 1.2 and 2.8 (Supardan and colleagues, 2019)."], "quench_ps": 14.4, "partly_crystallised": false, "strongest_bragg_peak_of_the_cations": 0.306, "barriers_ev": {"electrons": -0.057, "holes": 1.989}, "r2scan_gap_at_one_k_point_ev": 2.348, "largest_force_left_ev_angstrom": 0.045, "structure_from_learned_potential": {"lattice_angstrom": [[9.228, 5.328, 0.0], [-9.228, 5.328, 0.0], [0.0, 0.0, 45.585]], "sites_fractional": [["Si", 0.0009, 0.5051, 0.6011], ["Si", 0.1692, 0.8389, 0.6027], ["Si", 0.0019, 0.0056, 0.6018], ["Si", 0.1703, 0.3397, 0.6019], ["Si", 0.337, 0.6701, 0.6013], ["Si", 0.3337, 0.1683, 0.6025], ["Si", 0.5044, 0.5032, 0.6002], ["Si", 0.67, 0.8394, 0.6019], ["Si", 0.4992, 0.0036, 0.6016], ["Si", 0.6698, 0.338, 0.601], ["Si", 0.8361, 0.6702, 0.6013], ["Si", 0.8359, 0.1689, 0.601], ["C", 0.1692, 0.6709, 0.5883], ["C", 0.3339, 0.0028, 0.5875], ["C", 0.169, 0.1718, 0.5883], ["C", 0.3363, 0.5037, 0.5872], ["C", 0.5021, 0.8375, 0.588], ["C", 0.5013, 0.3344, 0.5877], ["C", 0.67, 0.6721, 0.5878], ["C", 0.8351, 0.0031, 0.5871], ["C", 0.668, 0.1691, 0.588], ["C", 0.8353, 0.5035, 0.5869], ["C", 0.0028, 0.8379, 0.5883], ["C", 0.0021, 0.3376, 0.588], ["Si", 0.1671, 0.6676, 0.5464], ["Si", 0.3331, 0.0003, 0.5462], ["Si", 0.1671, 0.1676, 0.5465], ["Si", 0.3335, 0.5004, 0.546], ["Si", 0.5003, 0.834, 0.5463], ["Si", 0.4999, 0.333, 0.5462], ["Si", 0.6674, 0.668, 0.5462], ["Si", 0.8335, 0.0003, 0.546], ["Si", 0.6667, 0.1669, 0.5462], ["Si", 0.8336, 0.5005, 0.5458], ["Si", 0.0006, 0.8342, 0.5465], ["Si", 0.0004, 0.334, 0.5462], ["C", 0.1667, 0.5, 0.5322], ["C", 0.3333, 0.8333, 0.5322], ["C", 0.1667, 1.0, 0.5322], ["C", 0.3333, 0.3333, 0.5322], ["C", 0.5, 0.6667, 0.5322], ["C", 0.5, 0.1667, 0.5322], ["C", 0.6667, 0.5, 0.5322], ["C", 0.8333, 0.8333, 0.5322], ["C", 0.6667, 1.0, 0.5322], ["C", 0.8333, 0.3333, 0.5322], ["C", 0.0, 0.6667, 0.5322], ["C", 0.0, 0.1667, 0.5322], ["Si", 0.1667, 0.5, 0.4907], ["Si", 0.3333, 0.8333, 0.4907], ["Si", 0.1667, 1.0, 0.4907], ["Si", 0.3333, 0.3333, 0.4907], ["Si", 0.5, 0.6667, 0.4907], ["Si", 0.5, 0.1667, 0.4907], ["Si", 0.6667, 0.5, 0.4907], ["Si", 0.8333, 0.8333, 0.4907], ["Si", 0.6667, 1.0, 0.4907], ["Si", 0.8333, 0.3333, 0.4907], ["Si", 0.0, 0.6667, 0.4907], ["Si", 0.0, 0.1667, 0.4907], ["C", 0.1667, 0.6667, 0.4769], ["C", 0.3333, 0.0, 0.4769], ["C", 0.1667, 0.1667, 0.4769], ["C", 0.3333, 0.5, 0.4769], ["C", 0.5, 0.8333, 0.4769], ["C", 0.5, 0.3333, 0.4769], ["C", 0.6667, 0.6667, 0.4769], ["C", 0.8333, 0.0, 0.4769], ["C", 0.6667, 0.1667, 0.4769], ["C", 0.8333, 0.5, 0.4769], ["C", 0.0, 0.8333, 0.4769], ["C", 0.0, 0.3333, 0.4769], ["Si", 0.1667, 0.6667, 0.4355], ["Si", 0.3333, 0.0, 0.4355], ["Si", 0.1667, 0.1667, 0.4355], ["Si", 0.3333, 0.5, 0.4355], ["Si", 0.5, 0.8333, 0.4355], ["Si", 0.5, 0.3333, 0.4355], ["Si", 0.6667, 0.6667, 0.4355], ["Si", 0.8333, 0.0, 0.4355], ["Si", 0.6667, 0.1667, 0.4355], ["Si", 0.8333, 0.5, 0.4355], ["Si", 0.0, 0.8333, 0.4355], ["Si", 0.0, 0.3333, 0.4355], ["C", 1.0, 0.5, 0.4218], ["C", 0.1667, 0.8333, 0.4218], ["C", 0.0, 0.0, 0.4218], ["C", 0.1667, 0.3333, 0.4218], ["C", 0.3333, 0.6667, 0.4218], ["C", 0.3333, 0.1667, 0.4218], ["C", 0.5, 0.5, 0.4218], ["C", 0.6667, 0.8333, 0.4218], ["C", 0.5, 1.0, 0.4218], ["C", 0.6667, 0.3333, 0.4218], ["C", 0.8333, 0.6667, 0.4218], ["C", 0.8333, 0.1667, 0.4218], ["Si", 1.0, 0.5, 0.3802], ["Si", 0.1667, 0.8333, 0.3802], ["Si", 0.0, 0.0, 0.3802], ["Si", 0.1667, 0.3333, 0.3802], ["Si", 0.3333, 0.6667, 0.3802], ["Si", 0.3333, 0.1667, 0.3802], ["Si", 0.5, 0.5, 0.3802], ["Si", 0.6667, 0.8333, 0.3802], ["Si", 0.5, 1.0, 0.3802], ["Si", 0.6667, 0.3333, 0.3802], ["Si", 0.8333, 0.6667, 0.3802], ["Si", 0.8333, 0.1667, 0.3802], ["C", 0.1667, 0.6667, 0.3664], ["C", 0.3333, 0.0, 0.3664], ["C", 0.1667, 0.1667, 0.3664], ["C", 0.3333, 0.5, 0.3664], ["C", 0.5, 0.8333, 0.3664], ["C", 0.5, 0.3333, 0.3664], ["C", 0.6667, 0.6667, 0.3664], ["C", 0.8333, 0.0, 0.3664], ["C", 0.6667, 0.1667, 0.3664], ["C", 0.8333, 0.5, 0.3664], ["C", 0.0, 0.8333, 0.3664], ["C", 0.0, 0.3333, 0.3664], ["H", 0.1667, 0.6667, 0.3429], ["H", 0.3333, 0.0, 0.3429], ["H", 0.1667, 0.1667, 0.3429], ["H", 0.3333, 0.5, 0.3429], ["H", 0.5, 0.8333, 0.3429], ["H", 0.5, 0.3333, 0.3429], ["H", 0.6667, 0.6667, 0.3429], ["H", 0.8333, 0.0, 0.3429], ["H", 0.6667, 0.1667, 0.3429], ["H", 0.8333, 0.5, 0.3429], ["H", 0.0, 0.8333, 0.3429], ["H", 0.0, 0.3333, 0.3429], ["Si", 0.9998, 0.5021, 0.0011], ["Si", 0.1679, 0.8351, 0.9987], ["Si", 0.9971, 0.9997, 0.9998], ["Si", 0.1657, 0.3316, 0.9997], ["Si", 0.3306, 0.666, 0.9997], ["Si", 0.3322, 0.1665, 0.9994], ["Si", 0.4987, 0.4996, 1.0], ["Si", 0.6671, 0.8351, 0.0004], ["Si", 0.5007, 0.0026, 0.0011], ["Si", 0.6665, 0.3335, 0.001], ["Si", 0.831, 0.6624, 0.9987], ["Si", 0.8302, 0.1686, 0.9997], ["C", 0.1666, 0.669, 0.0137], ["C", 0.3321, 0.0008, 0.0137], ["C", 0.1654, 0.1658, 0.0135], ["C", 0.3319, 0.4998, 0.0134], ["C", 0.498, 0.8324, 0.0134], ["C", 0.4983, 0.3329, 0.0134], ["C", 0.6663, 0.6663, 0.0133], ["C", 0.8328, 0.0025, 0.0139], ["C", 0.666, 0.1677, 0.0147], ["C", 0.833, 0.5002, 0.0144], ["C", 0.9987, 0.8319, 0.0123], ["C", 0.9997, 0.3339, 0.0134], ["Si", 0.1668, 0.6676, 0.0552], ["Si", 0.3327, 0.0001, 0.0551], ["Si", 0.1665, 0.1665, 0.055], ["Si", 0.3331, 0.5001, 0.0551], ["Si", 0.4994, 0.8328, 0.0551], ["Si", 0.4994, 0.333, 0.0551], ["Si", 0.6668, 0.6665, 0.055], ["Si", 0.8334, 0.0006, 0.0552], ["Si", 0.6667, 0.1668, 0.0556], ["Si", 0.8333, 0.5004, 0.0555], ["Si", 0.9998, 0.8328, 0.0545], ["Si", 0.9999, 0.3331, 0.0551], ["C", 0.1667, 0.5, 0.0689], ["C", 0.3333, 0.8333, 0.0689], ["C", 0.1667, 1.0, 0.0689], ["C", 0.3333, 0.3333, 0.0689], ["C", 0.5, 0.6667, 0.0689], ["C", 0.5, 0.1667, 0.0689], ["C", 0.6667, 0.5, 0.0689], ["C", 0.8333, 0.8333, 0.0689], ["C", 0.6667, 1.0, 0.0689], ["C", 0.8333, 0.3333, 0.0689], ["C", 0.0, 0.6667, 0.0689], ["C", 0.0, 0.1667, 0.0689], ["Si", 0.1667, 0.5, 0.1105], ["Si", 0.3333, 0.8333, 0.1105], ["Si", 0.1667, 1.0, 0.1105], ["Si", 0.3333, 0.3333, 0.1105], ["Si", 0.5, 0.6667, 0.1105], ["Si", 0.5, 0.1667, 0.1105], ["Si", 0.6667, 0.5, 0.1105], ["Si", 0.8333, 0.8333, 0.1105], ["Si", 0.6667, 1.0, 0.1105], ["Si", 0.8333, 0.3333, 0.1105], ["Si", 0.0, 0.6667, 0.1105], ["Si", 0.0, 0.1667, 0.1105], ["C", 0.1667, 0.6667, 0.1243], ["C", 0.3333, 0.0, 0.1243], ["C", 0.1667, 0.1667, 0.1243], ["C", 0.3333, 0.5, 0.1243], ["C", 0.5, 0.8333, 0.1243], ["C", 0.5, 0.3333, 0.1243], ["C", 0.6667, 0.6667, 0.1243], ["C", 0.8333, 0.0, 0.1243], ["C", 0.6667, 0.1667, 0.1243], ["C", 0.8333, 0.5, 0.1243], ["C", 0.0, 0.8333, 0.1243], ["C", 0.0, 0.3333, 0.1243], ["Si", 0.1667, 0.6667, 0.1657], ["Si", 0.3333, 0.0, 0.1657], ["Si", 0.1667, 0.1667, 0.1657], ["Si", 0.3333, 0.5, 0.1657], ["Si", 0.5, 0.8333, 0.1657], ["Si", 0.5, 0.3333, 0.1657], ["Si", 0.6667, 0.6667, 0.1657], ["Si", 0.8333, 0.0, 0.1657], ["Si", 0.6667, 0.1667, 0.1657], ["Si", 0.8333, 0.5, 0.1657], ["Si", 0.0, 0.8333, 0.1657], ["Si", 0.0, 0.3333, 0.1657], ["C", 1.0, 0.5, 0.1794], ["C", 0.1667, 0.8333, 0.1794], ["C", 0.0, 0.0, 0.1794], ["C", 0.1667, 0.3333, 0.1794], ["C", 0.3333, 0.6667, 0.1794], ["C", 0.3333, 0.1667, 0.1794], ["C", 0.5, 0.5, 0.1794], ["C", 0.6667, 0.8333, 0.1794], ["C", 0.5, 1.0, 0.1794], ["C", 0.6667, 0.3333, 0.1794], ["C", 0.8333, 0.6667, 0.1794], ["C", 0.8333, 0.1667, 0.1794], ["Si", 1.0, 0.5, 0.2209], ["Si", 0.1667, 0.8333, 0.2209], ["Si", 0.0, 0.0, 0.2209], ["Si", 0.1667, 0.3333, 0.2209], ["Si", 0.3333, 0.6667, 0.2209], ["Si", 0.3333, 0.1667, 0.2209], ["Si", 0.5, 0.5, 0.2209], ["Si", 0.6667, 0.8333, 0.2209], ["Si", 0.5, 1.0, 0.2209], ["Si", 0.6667, 0.3333, 0.2209], ["Si", 0.8333, 0.6667, 0.2209], ["Si", 0.8333, 0.1667, 0.2209], ["C", 0.1667, 0.6667, 0.2348], ["C", 0.3333, 0.0, 0.2348], ["C", 0.1667, 0.1667, 0.2348], ["C", 0.3333, 0.5, 0.2348], ["C", 0.5, 0.8333, 0.2348], ["C", 0.5, 0.3333, 0.2348], ["C", 0.6667, 0.6667, 0.2348], ["C", 0.8333, 0.0, 0.2348], ["C", 0.6667, 0.1667, 0.2348], ["C", 0.8333, 0.5, 0.2348], ["C", 0.0, 0.8333, 0.2348], ["C", 0.0, 0.3333, 0.2348], ["H", 0.1667, 0.6667, 0.2582], ["H", 0.3333, 0.0, 0.2582], ["H", 0.1667, 0.1667, 0.2582], ["H", 0.3333, 0.5, 0.2582], ["H", 0.5, 0.8333, 0.2582], ["H", 0.5, 0.3333, 0.2582], ["H", 0.6667, 0.6667, 0.2582], ["H", 0.8333, 0.0, 0.2582], ["H", 0.6667, 0.1667, 0.2582], ["H", 0.8333, 0.5, 0.2582], ["H", 0.0, 0.8333, 0.2582], ["H", 0.0, 0.3333, 0.2582], ["Zr", 0.0028, 0.3065, 0.7819], ["O", 0.4936, 0.0064, 0.6381], ["O", 0.1317, 0.0329, 0.903], ["Zn", 0.9354, 0.5399, 0.8238], ["O", 0.1508, 0.0386, 0.8397], ["Zr", 0.1616, 0.4816, 0.937], ["O", 0.8354, 0.6574, 0.6368], ["O", 0.1054, 0.533, 0.8467], ["Zn", 0.7748, 0.7137, 0.8861], ["O", 0.4684, 0.8951, 0.7416], ["O", 0.1843, 0.9615, 0.7742], ["O", 0.092, 0.2383, 0.8732], ["Zn", 0.4529, 0.5475, 0.8845], ["O", 0.8207, 0.1683, 0.9638], ["Zn", 0.996, 0.3423, 0.6588], ["O", 0.0023, 0.508, 0.9648], ["Zn", 0.5198, 0.0959, 0.8309], ["O", 0.4593, 0.1998, 0.8557], ["Zr", 0.3162, 0.8779, 0.7754], ["O", 0.2257, 0.7884, 0.815], ["Zr", 0.3681, 0.5097, 0.6637], ["O", 0.2379, 0.4594, 0.7999], ["O", 0.9612, 0.4763, 0.7851], ["O", 0.5043, 0.5031, 0.6359], ["O", 0.177, 0.8439, 0.6388], ["O", 0.313, 0.66, 0.9632], ["O", 0.7442, 0.8767, 0.8018], ["Zn", 0.4941, 0.3288, 0.7068], ["O", 0.9361, 0.2335, 0.8236], ["O", 0.6808, 0.3453, 0.637], ["O", 0.4975, 0.1656, 0.6904], ["O", 0.1918, 0.5157, 0.688], ["O", 0.1764, 0.3605, 0.6381], ["Zr", 0.9847, 0.3519, 0.8661], ["Zn", 0.2188, 0.1093, 0.7465], ["Zn", 0.1541, 0.9975, 0.9431], ["O", 0.568, 0.6694, 0.7536], ["O", 0.9688, 0.1814, 0.6949], ["O", 0.4981, 0.4999, 0.9638], ["Zn", 0.8361, 0.0108, 0.9447], ["O", 0.4973, 0.6867, 0.6922], ["Zr", 0.848, 0.9937, 0.6673], ["O", 0.7913, 0.0315, 0.9052], ["O", 0.324, 0.8309, 0.6852], ["O", 0.6583, 0.5155, 0.695], ["Zn", 0.7922, 0.034, 0.8283], ["Zr", 0.249, 0.1679, 0.8708], ["O", 0.4281, 0.3496, 0.8977], ["Zn", 0.352, 0.8444, 0.9432], ["Zr", 0.1547, 0.3393, 0.7162], ["Zr", 0.3151, 0.0204, 0.6708], ["O", 0.2812, 0.512, 0.9048], ["O", 0.4285, 0.3031, 0.7512], ["Zn", 0.5684, 0.2425, 0.7637], ["Zn", 0.0907, 0.8835, 0.8134], ["O", 0.9925, 0.0121, 0.6374], ["O", 0.1892, 0.0106, 0.7065], ["Zn", 0.6532, 0.176, 0.6609], ["Zr", 0.8307, 0.4632, 0.9355], ["O", 0.5502, 0.5306, 0.8023], ["Zn", 0.0196, 0.8225, 0.7067], ["Zr", 0.3065, 0.6497, 0.8239], ["O", 0.3253, 0.1656, 0.9632], ["Zr", 0.3382, 0.7092, 0.7186], ["Zr", 0.7, 0.7059, 0.7184], ["Zn", 0.395, 0.3337, 0.9388], ["O", 0.8063, 0.3848, 0.8529], ["O", 0.9934, 0.3723, 0.7359], ["Zr", 0.6399, 0.8956, 0.7658], ["O", 0.6832, 0.0336, 0.6861], ["O", 0.7928, 0.5657, 0.9042], ["O", 0.9938, 0.0, 0.9638], ["O", 0.8179, 0.6396, 0.9626], ["O", 0.327, 0.1542, 0.6381], ["O", 0.6125, 0.7135, 0.9071], ["Zn", 0.1568, 0.671, 0.6618], ["O", 0.142, 0.2445, 0.7571], ["O", 0.4385, 0.7729, 0.7917], ["O", 0.3274, 0.3525, 0.6941], ["O", 0.8026, 0.1349, 0.765], ["O", 0.4634, 0.9071, 0.9087], ["O", 0.7355, 0.3404, 0.7399], ["O", 0.6751, 0.8564, 0.6382], ["O", 0.7498, 0.9131, 0.7302], ["O", 0.4951, 0.0806, 0.7893], ["O", 0.9804, 0.4225, 0.9101], ["O", 0.9887, 0.6309, 0.6948], ["Zr", 0.5957, 0.8832, 0.8842], ["O", 0.3441, 0.6705, 0.6378], ["Zn", 0.6587, 0.6691, 0.945], ["Zr", 0.943, 0.5461, 0.7425], ["O", 0.6745, 0.3342, 0.9653], ["O", 0.8571, 0.8324, 0.6879], ["O", 0.5022, 0.006, 0.9655], ["O", 0.8021, 0.8677, 0.8594], ["O", 0.9982, 0.5104, 0.6378], ["Zr", 0.634, 0.3703, 0.8757], ["Zn", 0.644, 0.1346, 0.9387], ["Zn", 0.952, 0.0304, 0.8841], ["O", 0.1803, 0.8446, 0.9622], ["O", 0.6274, 0.0192, 0.8493], ["O", 0.2974, 0.5221, 0.7401], ["O", 0.1739, 0.7038, 0.7457], ["O", 0.1706, 0.3364, 0.9634], ["O", 0.9016, 0.7003, 0.8183], ["Zn", 0.5128, 0.856, 0.6628], ["O", 0.6791, 0.282, 0.9109], ["O", 0.634, 0.5519, 0.8587], ["Zr", 0.8078, 0.5139, 0.6674], ["O", 0.8405, 0.1681, 0.6372], ["Zr", 0.7128, 0.6931, 0.8233], ["Zr", 0.7927, 0.1925, 0.719], ["Zr", 0.4, 0.4697, 0.7716], ["O", 0.8621, 0.6826, 0.7406], ["O", 0.6764, 0.8394, 0.9648], ["O", 0.8308, 0.338, 0.6846], ["O", 0.4605, 0.6975, 0.8545]]}, "structure_after_r2scan": {"lattice_angstrom": [[9.228, 5.328, 0.0], [-9.228, 5.328, 0.0], [0.0, 0.0, 45.585]], "sites_fractional": [["Si", 0.9991, 0.5015, 0.6009], ["Si", 0.1678, 0.8355, 0.6022], ["Si", 0.0001, 0.0019, 0.6015], ["Si", 0.1685, 0.336, 0.6015], ["Si", 0.3353, 0.6665, 0.6011], ["Si", 0.3322, 0.1647, 0.6023], ["Si", 0.5028, 0.5001, 0.5999], ["Si", 0.6683, 0.8359, 0.6015], ["Si", 0.4974, 0.0001, 0.6014], ["Si", 0.6682, 0.3346, 0.6008], ["Si", 0.8344, 0.6664, 0.6012], ["Si", 0.8343, 0.1656, 0.6009], ["C", 0.1677, 0.6677, 0.5883], ["C", 0.3327, 0.0, 0.5874], ["C", 0.1676, 0.1685, 0.5882], ["C", 0.3349, 0.5007, 0.5871], ["C", 0.5005, 0.8344, 0.588], ["C", 0.4999, 0.3315, 0.5877], ["C", 0.6687, 0.6691, 0.5877], ["C", 0.8338, 0.0002, 0.587], ["C", 0.6666, 0.1661, 0.588], ["C", 0.8338, 0.5004, 0.5868], ["C", 0.0012, 0.8347, 0.5882], ["C", 0.0005, 0.3345, 0.5879], ["Si", 0.1668, 0.667, 0.5463], ["Si", 0.333, 0.9999, 0.5462], ["Si", 0.1669, 0.167, 0.5464], ["Si", 0.3333, 0.4999, 0.5459], ["Si", 0.5001, 0.8335, 0.5462], ["Si", 0.4996, 0.3324, 0.5462], ["Si", 0.6673, 0.6675, 0.5461], ["Si", 0.8332, 0.9998, 0.5459], ["Si", 0.6664, 0.1663, 0.5462], ["Si", 0.8334, 0.4999, 0.5458], ["Si", 0.0003, 0.8336, 0.5464], ["Si", 0.0, 0.3334, 0.5462], ["C", 0.1667, 0.5, 0.5322], ["C", 0.3333, 0.8333, 0.5322], ["C", 0.1667, 1.0, 0.5322], ["C", 0.3333, 0.3333, 0.5322], ["C", 0.5, 0.6667, 0.5322], ["C", 0.5, 0.1667, 0.5322], ["C", 0.6667, 0.5, 0.5322], ["C", 0.8333, 0.8333, 0.5322], ["C", 0.6667, 1.0, 0.5322], ["C", 0.8333, 0.3333, 0.5322], ["C", 0.0, 0.6667, 0.5322], ["C", 0.0, 0.1667, 0.5322], ["Si", 0.1667, 0.5, 0.4907], ["Si", 0.3333, 0.8333, 0.4907], ["Si", 0.1667, 1.0, 0.4907], ["Si", 0.3333, 0.3333, 0.4907], ["Si", 0.5, 0.6667, 0.4907], ["Si", 0.5, 0.1667, 0.4907], ["Si", 0.6667, 0.5, 0.4907], ["Si", 0.8333, 0.8333, 0.4907], ["Si", 0.6667, 1.0, 0.4907], ["Si", 0.8333, 0.3333, 0.4907], ["Si", 0.0, 0.6667, 0.4907], ["Si", 0.0, 0.1667, 0.4907], ["C", 0.1667, 0.6667, 0.4769], ["C", 0.3333, 0.0, 0.4769], ["C", 0.1667, 0.1667, 0.4769], ["C", 0.3333, 0.5, 0.4769], ["C", 0.5, 0.8333, 0.4769], ["C", 0.5, 0.3333, 0.4769], ["C", 0.6667, 0.6667, 0.4769], ["C", 0.8333, 0.0, 0.4769], ["C", 0.6667, 0.1667, 0.4769], ["C", 0.8333, 0.5, 0.4769], ["C", 0.0, 0.8333, 0.4769], ["C", 0.0, 0.3333, 0.4769], ["Si", 0.1667, 0.6667, 0.4355], ["Si", 0.3333, 0.0, 0.4355], ["Si", 0.1667, 0.1667, 0.4355], ["Si", 0.3333, 0.5, 0.4355], ["Si", 0.5, 0.8333, 0.4355], ["Si", 0.5, 0.3333, 0.4355], ["Si", 0.6667, 0.6667, 0.4355], ["Si", 0.8333, 0.0, 0.4355], ["Si", 0.6667, 0.1667, 0.4355], ["Si", 0.8333, 0.5, 0.4355], ["Si", 0.0, 0.8333, 0.4355], ["Si", 0.0, 0.3333, 0.4355], ["C", 1.0, 0.5, 0.4218], ["C", 0.1667, 0.8333, 0.4218], ["C", 0.0, 0.0, 0.4218], ["C", 0.1667, 0.3333, 0.4218], ["C", 0.3333, 0.6667, 0.4218], ["C", 0.3333, 0.1667, 0.4218], ["C", 0.5, 0.5, 0.4218], ["C", 0.6667, 0.8333, 0.4218], ["C", 0.5, 1.0, 0.4218], ["C", 0.6667, 0.3333, 0.4218], ["C", 0.8333, 0.6667, 0.4218], ["C", 0.8333, 0.1667, 0.4218], ["Si", 1.0, 0.5, 0.3802], ["Si", 0.1667, 0.8333, 0.3802], ["Si", 0.0, 0.0, 0.3802], ["Si", 0.1667, 0.3333, 0.3802], ["Si", 0.3333, 0.6667, 0.3802], ["Si", 0.3333, 0.1667, 0.3802], ["Si", 0.5, 0.5, 0.3802], ["Si", 0.6667, 0.8333, 0.3802], ["Si", 0.5, 1.0, 0.3802], ["Si", 0.6667, 0.3333, 0.3802], ["Si", 0.8333, 0.6667, 0.3802], ["Si", 0.8333, 0.1667, 0.3802], ["C", 0.1667, 0.6667, 0.3664], ["C", 0.3333, 0.0, 0.3664], ["C", 0.1667, 0.1667, 0.3664], ["C", 0.3333, 0.5, 0.3664], ["C", 0.5, 0.8333, 0.3664], ["C", 0.5, 0.3333, 0.3664], ["C", 0.6667, 0.6667, 0.3664], ["C", 0.8333, 0.0, 0.3664], ["C", 0.6667, 0.1667, 0.3664], ["C", 0.8333, 0.5, 0.3664], ["C", 0.0, 0.8333, 0.3664], ["C", 0.0, 0.3333, 0.3664], ["H", 0.1667, 0.6667, 0.3429], ["H", 0.3333, 0.0, 0.3429], ["H", 0.1667, 0.1667, 0.3429], ["H", 0.3333, 0.5, 0.3429], ["H", 0.5, 0.8333, 0.3429], ["H", 0.5, 0.3333, 0.3429], ["H", 0.6667, 0.6667, 0.3429], ["H", 0.8333, 0.0, 0.3429], ["H", 0.6667, 0.1667, 0.3429], ["H", 0.8333, 0.5, 0.3429], ["H", 0.0, 0.8333, 0.3429], ["H", 0.0, 0.3333, 0.3429], ["Si", 0.0004, 0.5008, 0.001], ["Si", 0.1679, 0.8335, 0.9986], ["Si", 0.9969, 0.9984, 0.9996], ["Si", 0.1653, 0.3299, 0.0001], ["Si", 0.3304, 0.6641, 0.9998], ["Si", 0.3321, 0.1653, 0.9993], ["Si", 0.4983, 0.4981, 0.9998], ["Si", 0.6667, 0.8338, 0.0002], ["Si", 0.4995, 0.0002, 0.0011], ["Si", 0.6667, 0.3329, 0.001], ["Si", 0.8314, 0.6613, 0.9985], ["Si", 0.8307, 0.1672, 0.9999], ["C", 0.1666, 0.6677, 0.0137], ["C", 0.332, 0.9996, 0.0136], ["C", 0.1652, 0.1642, 0.0134], ["C", 0.3319, 0.4984, 0.0134], ["C", 0.498, 0.8311, 0.0134], ["C", 0.4986, 0.332, 0.0133], ["C", 0.6663, 0.6653, 0.013], ["C", 0.8327, 0.001, 0.0137], ["C", 0.6656, 0.1663, 0.0144], ["C", 0.8335, 0.4992, 0.0142], ["C", 0.9987, 0.8308, 0.0121], ["C", 0.9997, 0.3327, 0.0134], ["Si", 0.1668, 0.6673, 0.0551], ["Si", 0.3327, 0.9999, 0.055], ["Si", 0.1664, 0.1661, 0.055], ["Si", 0.3331, 0.4999, 0.055], ["Si", 0.4994, 0.8325, 0.0551], ["Si", 0.4994, 0.3328, 0.055], ["Si", 0.6668, 0.6663, 0.0548], ["Si", 0.8334, 0.0004, 0.0551], ["Si", 0.6665, 0.1665, 0.0555], ["Si", 0.8335, 0.5002, 0.0554], ["Si", 0.9997, 0.8326, 0.0544], ["Si", 0.9998, 0.3329, 0.0551], ["C", 0.1667, 0.5, 0.0689], ["C", 0.3333, 0.8333, 0.0689], ["C", 0.1667, 1.0, 0.0689], ["C", 0.3333, 0.3333, 0.0689], ["C", 0.5, 0.6667, 0.0689], ["C", 0.5, 0.1667, 0.0689], ["C", 0.6667, 0.5, 0.0689], ["C", 0.8333, 0.8333, 0.0689], ["C", 0.6667, 1.0, 0.0689], ["C", 0.8333, 0.3333, 0.0689], ["C", 0.0, 0.6667, 0.0689], ["C", 0.0, 0.1667, 0.0689], ["Si", 0.1667, 0.5, 0.1105], ["Si", 0.3333, 0.8333, 0.1105], ["Si", 0.1667, 1.0, 0.1105], ["Si", 0.3333, 0.3333, 0.1105], ["Si", 0.5, 0.6667, 0.1105], ["Si", 0.5, 0.1667, 0.1105], ["Si", 0.6667, 0.5, 0.1105], ["Si", 0.8333, 0.8333, 0.1105], ["Si", 0.6667, 1.0, 0.1105], ["Si", 0.8333, 0.3333, 0.1105], ["Si", 0.0, 0.6667, 0.1105], ["Si", 0.0, 0.1667, 0.1105], ["C", 0.1667, 0.6667, 0.1243], ["C", 0.3333, 0.0, 0.1243], ["C", 0.1667, 0.1667, 0.1243], ["C", 0.3333, 0.5, 0.1243], ["C", 0.5, 0.8333, 0.1243], ["C", 0.5, 0.3333, 0.1243], ["C", 0.6667, 0.6667, 0.1243], ["C", 0.8333, 0.0, 0.1243], ["C", 0.6667, 0.1667, 0.1243], ["C", 0.8333, 0.5, 0.1243], ["C", 0.0, 0.8333, 0.1243], ["C", 0.0, 0.3333, 0.1243], ["Si", 0.1667, 0.6667, 0.1657], ["Si", 0.3333, 0.0, 0.1657], ["Si", 0.1667, 0.1667, 0.1657], ["Si", 0.3333, 0.5, 0.1657], ["Si", 0.5, 0.8333, 0.1657], ["Si", 0.5, 0.3333, 0.1657], ["Si", 0.6667, 0.6667, 0.1657], ["Si", 0.8333, 0.0, 0.1657], ["Si", 0.6667, 0.1667, 0.1657], ["Si", 0.8333, 0.5, 0.1657], ["Si", 0.0, 0.8333, 0.1657], ["Si", 0.0, 0.3333, 0.1657], ["C", 1.0, 0.5, 0.1794], ["C", 0.1667, 0.8333, 0.1794], ["C", 0.0, 0.0, 0.1794], ["C", 0.1667, 0.3333, 0.1794], ["C", 0.3333, 0.6667, 0.1794], ["C", 0.3333, 0.1667, 0.1794], ["C", 0.5, 0.5, 0.1794], ["C", 0.6667, 0.8333, 0.1794], ["C", 0.5, 1.0, 0.1794], ["C", 0.6667, 0.3333, 0.1794], ["C", 0.8333, 0.6667, 0.1794], ["C", 0.8333, 0.1667, 0.1794], ["Si", 1.0, 0.5, 0.2209], ["Si", 0.1667, 0.8333, 0.2209], ["Si", 0.0, 0.0, 0.2209], ["Si", 0.1667, 0.3333, 0.2209], ["Si", 0.3333, 0.6667, 0.2209], ["Si", 0.3333, 0.1667, 0.2209], ["Si", 0.5, 0.5, 0.2209], ["Si", 0.6667, 0.8333, 0.2209], ["Si", 0.5, 1.0, 0.2209], ["Si", 0.6667, 0.3333, 0.2209], ["Si", 0.8333, 0.6667, 0.2209], ["Si", 0.8333, 0.1667, 0.2209], ["C", 0.1667, 0.6667, 0.2348], ["C", 0.3333, 0.0, 0.2348], ["C", 0.1667, 0.1667, 0.2348], ["C", 0.3333, 0.5, 0.2348], ["C", 0.5, 0.8333, 0.2348], ["C", 0.5, 0.3333, 0.2348], ["C", 0.6667, 0.6667, 0.2348], ["C", 0.8333, 0.0, 0.2348], ["C", 0.6667, 0.1667, 0.2348], ["C", 0.8333, 0.5, 0.2348], ["C", 0.0, 0.8333, 0.2348], ["C", 0.0, 0.3333, 0.2348], ["H", 0.1667, 0.6667, 0.2582], ["H", 0.3333, 0.0, 0.2582], ["H", 0.1667, 0.1667, 0.2582], ["H", 0.3333, 0.5, 0.2582], ["H", 0.5, 0.8333, 0.2582], ["H", 0.5, 0.3333, 0.2582], ["H", 0.6667, 0.6667, 0.2582], ["H", 0.8333, 0.0, 0.2582], ["H", 0.6667, 0.1667, 0.2582], ["H", 0.8333, 0.5, 0.2582], ["H", 0.0, 0.8333, 0.2582], ["H", 0.0, 0.3333, 0.2582], ["Zr", 0.9947, 0.2872, 0.7816], ["O", 0.4903, 0.9998, 0.6379], ["O", 0.1342, 0.021, 0.9027], ["Zn", 0.9375, 0.5231, 0.8236], ["O", 0.155, 0.0233, 0.84], ["Zr", 0.1662, 0.4778, 0.9372], ["O", 0.8331, 0.6514, 0.6367], ["O", 0.1043, 0.5137, 0.8466], ["Zn", 0.7802, 0.7053, 0.8854], ["O", 0.4609, 0.8761, 0.7417], ["O", 0.1821, 0.9462, 0.7745], ["O", 0.0938, 0.2247, 0.8724], ["Zn", 0.4578, 0.5353, 0.8845], ["O", 0.8219, 0.1673, 0.9638], ["Zn", 0.9931, 0.3355, 0.6588], ["O", 0.0044, 0.5051, 0.9646], ["Zn", 0.5253, 0.0828, 0.8305], ["O", 0.4648, 0.1884, 0.8551], ["Zr", 0.3121, 0.8603, 0.7755], ["O", 0.2191, 0.7673, 0.8148], ["Zr", 0.3632, 0.4983, 0.6632], ["O", 0.2411, 0.4467, 0.7998], ["O", 0.9565, 0.4579, 0.7846], ["O", 0.5019, 0.4987, 0.6356], ["O", 0.1754, 0.8389, 0.6384], ["O", 0.3141, 0.6566, 0.9633], ["O", 0.7417, 0.859, 0.8011], ["Zn", 0.4896, 0.317, 0.7066], ["O", 0.9334, 0.2143, 0.8233], ["O", 0.6789, 0.3396, 0.6369], ["O", 0.4933, 0.1538, 0.69], ["O", 0.1857, 0.501, 0.6879], ["O", 0.1738, 0.3543, 0.6377], ["Zr", 0.9821, 0.3345, 0.8666], ["Zn", 0.2128, 0.0929, 0.747], ["Zn", 0.1535, 0.9941, 0.9436], ["O", 0.5661, 0.6553, 0.7536], ["O", 0.9648, 0.1694, 0.6943], ["O", 0.4982, 0.4975, 0.9636], ["Zn", 0.8341, 0.0095, 0.9445], ["O", 0.4917, 0.6752, 0.6919], ["Zr", 0.8445, 0.9831, 0.6666], ["O", 0.7953, 0.0197, 0.9039], ["O", 0.3195, 0.8197, 0.685], ["O", 0.6529, 0.5041, 0.6944], ["Zn", 0.7963, 0.0126, 0.8293], ["Zr", 0.2533, 0.1557, 0.8707], ["O", 0.433, 0.3365, 0.8974], ["Zn", 0.352, 0.8402, 0.9432], ["Zr", 0.1507, 0.3241, 0.7159], ["Zr", 0.3104, 0.0122, 0.6702], ["O", 0.2889, 0.4931, 0.9066], ["O", 0.4234, 0.2878, 0.7507], ["Zn", 0.564, 0.2284, 0.764], ["Zn", 0.0916, 0.8662, 0.8142], ["O", 0.9899, 0.0053, 0.6372], ["O", 0.1837, 0.9981, 0.7066], ["Zn", 0.651, 0.1677, 0.6603], ["Zr", 0.8368, 0.4629, 0.9354], ["O", 0.5528, 0.5122, 0.8013], ["Zn", 0.014, 0.8101, 0.7074], ["Zr", 0.3052, 0.6332, 0.8244], ["O", 0.3262, 0.1635, 0.9629], ["Zr", 0.3298, 0.6936, 0.718], ["Zr", 0.695, 0.6936, 0.7179], ["Zn", 0.3946, 0.3324, 0.9385], ["O", 0.8051, 0.3666, 0.8523], ["O", 0.9896, 0.3581, 0.7354], ["Zr", 0.6356, 0.8811, 0.7659], ["O", 0.679, 0.0226, 0.6857], ["O", 0.8041, 0.5604, 0.9028], ["O", 0.9924, 0.9977, 0.9634], ["O", 0.819, 0.6373, 0.9622], ["O", 0.3252, 0.149, 0.6381], ["O", 0.6185, 0.7038, 0.9065], ["Zn", 0.1544, 0.6649, 0.661], ["O", 0.1355, 0.2275, 0.7565], ["O", 0.4364, 0.7586, 0.7922], ["O", 0.3219, 0.3389, 0.6931], ["O", 0.7979, 0.1204, 0.7644], ["O", 0.4515, 0.8832, 0.9074], ["O", 0.73, 0.326, 0.7398], ["O", 0.6725, 0.8501, 0.6378], ["O", 0.7427, 0.8995, 0.73], ["O", 0.4934, 0.064, 0.7889], ["O", 0.9868, 0.4176, 0.9097], ["O", 0.9866, 0.6202, 0.6945], ["Zr", 0.5938, 0.8698, 0.8846], ["O", 0.3408, 0.6634, 0.6377], ["Zn", 0.6599, 0.6677, 0.9455], ["Zr", 0.9378, 0.53, 0.7417], ["O", 0.6756, 0.3334, 0.965], ["O", 0.8527, 0.8212, 0.6878], ["O", 0.5002, 0.0013, 0.9653], ["O", 0.8091, 0.8562, 0.858], ["O", 0.995, 0.5043, 0.6377], ["Zr", 0.6367, 0.3586, 0.8755], ["Zn", 0.6452, 0.1473, 0.9425], ["Zn", 0.9563, 0.0166, 0.884], ["O", 0.18, 0.8409, 0.9621], ["O", 0.6282, 0.0017, 0.8491], ["O", 0.2963, 0.5076, 0.7395], ["O", 0.168, 0.688, 0.7458], ["O", 0.169, 0.3318, 0.9637], ["O", 0.9029, 0.6834, 0.818], ["Zn", 0.5072, 0.8461, 0.6623], ["O", 0.6862, 0.2777, 0.911], ["O", 0.6376, 0.541, 0.8582], ["Zr", 0.8056, 0.507, 0.6669], ["O", 0.8382, 0.1624, 0.6372], ["Zr", 0.7143, 0.6765, 0.8222], ["Zr", 0.7882, 0.1794, 0.7183], ["Zr", 0.3982, 0.4552, 0.7714], ["O", 0.8579, 0.6677, 0.7399], ["O", 0.6753, 0.8378, 0.9644], ["O", 0.8255, 0.3281, 0.6848], ["O", 0.4601, 0.6816, 0.8548]]}, "definitions": "The barrier for holes is the channel's valence edge less the insulator's, and that for electrons is the insulator's conduction edge less the channel's. By our own rule, the glass's valence edge passes over one filled level for every 20 anions, which in oxides usually puts it 0.2 to 0.7 eV under the highest, and with nitrogen can put it further. Its conduction edge passes over up to as many empty levels that are spread over fewer than ten atoms.", "run_times": ["r²SCAN and HSE06 on the channel's crystal (8 atoms): 8 s on 16 vCPUs (Intel Xeon).", "melt, quench and vibrations of the glass with PET-MAD, 6 runs (115 atoms): 921 to 3,405 s each on 4 vCPUs (AMD EPYC, Intel Xeon).", "r²SCAN relaxation of the glass in the DFT code, 6 runs (115 atoms): 281 to 724 s each on 16 vCPUs (Intel Xeon).", "levels of the glass in the DFT code, once with HSE06 and twice with dielectric-dependent PBE0, 6 runs (115 atoms): 456 to 703 s each on 16 vCPUs (Intel Xeon).", "melt and quench of the insulator on the channel with PET-MAD, 10 runs (285 atoms): 1,230 to 1,763 s each on 16 vCPUs (AMD EPYC).", "r²SCAN relaxation of the stack in the DFT code, 10 runs (381 atoms): 148 to 641 s each on 16 vCPUs (AMD EPYC, Intel Xeon)."]}